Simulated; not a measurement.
{"formula": "C11H19NO", "space_group": "P-1", "property": "effective masses", "method": {"name": "r²SCAN+rVV10 without spin–orbit coupling or phonons, as the bare bands' conductivity masses, averaged over each edge's carriers at 300 K", "program": "The DFT code and BoltzTraP2 26.3.1"}, "notes": ["A carrier's mass is the harmonic mean over directions.", "The distance to the next band is the least at one k-point, among the states within 0.1 eV of the edge.", "Values are capped at 50 mₑ. A heavier mass is only rough, and the interpolation's noise can make it far too light.", "Coordinates of k are in the reciprocal axes of the conventional cell.", "The remaining notes are on the crystal's structure and ground state.", "In a crystal of molecules, the gap in r²SCAN+rVV10 was typically 35 to 45% narrower than by G₀W₀ in our tests."], "caution": "Some of these results are doubtful; see the notes after them.", "structure": {"cell": {"a": 7.102, "b": 8.768, "c": 8.812, "alpha": 104.41, "beta": 91, "gamma": 99.17}, "sites": [["C", "2i", 0.0168, 0.0617, 0.3054], ["C", "2i", 0.0247, 0.7063, 0.4682], ["C", "2i", 0.0998, 0.2031, 0.4394], ["C", "2i", 0.191, 0.8187, 0.8518], ["C", "2i", 0.1878, 0.9397, 0.7535], ["C", "2i", 0.2215, 0.7502, 0.4901], ["C", "2i", 0.2241, 0.5792, 0.1277], ["C", "2i", 0.2723, 0.1063, 0.8537], ["C", "2i", 0.2923, 0.5315, 0.2718], ["C", "2i", 0.3086, 0.899, 0.6113], ["C", "2i", 0.4641, 0.4478, 0.2382], ["H", "2i", 0.0223, 0.954, 0.3467], ["H", "2i", 0.0411, 0.3969, 0.623], ["H", "2i", 0.1152, 0.0572, 0.2106], ["H", "2i", 0.1054, 0.8467, 0.9538], ["H", "2i", 0.1074, 0.6473, 0.1533], ["H", "2i", 0.1355, 0.6967, 0.7841], ["H", "2i", 0.1744, 0.4729, 0.0325], ["H", "2i", 0.1771, 0.4509, 0.307], ["H", "2i", 0.1903, 0.14, 0.9571], ["H", "2i", 0.2724, 0.1955, 0.7861], ["H", "2i", 0.337, 0.8213, 0.8945], ["H", "2i", 0.3242, 0.9976, 0.5538], ["H", "2i", 0.3416, 0.6526, 0.0872], ["H", "2i", 0.4198, 0.1096, 0.8943], ["H", "2i", 0.4256, 0.3399, 0.1429], ["H", "2i", 0.4529, 0.8879, 0.648], ["H", "2i", 0.4182, 0.4746, 0.7975], ["H", "2i", 0.487, 0.7074, 0.4361], ["H", "2i", 0.5127, 0.4138, 0.3412], ["O", "2i", 0.2772, 0.2322, 0.4655], ["N", "2i", 0.3448, 0.6714, 0.4041]], "relaxed_in": "r²SCAN+rVV10", "starting_structure": "a measured one from the Crystallography Open Database"}, "values": {"electron_mass_mₑ": 2.4, "electron_masses_by_direction_mₑ": {"at 12° from a": 1.3, "at 16° from the normal to the ac plane": 2.4, "at 4° from the normal to the ab plane": 16}, "electron_density_of_states_mass_mₑ": 2.8, "effective_density_of_conduction_states_at_300_K_per_cm3": 1.2e+20, "conduction_bottom_at": "zone-boundary point k = (0.5, 0, −0.5)", "distance_to_the_next_conduction_band_eV": 0.3, "hole_mass_mₑ": 5.6, "hole_masses_by_direction_mₑ": {"along a": 3.0, "at 10° from b": 5.1, "normal to the ab plane": "over 50"}, "hole_density_of_states_mass_mₑ": 5.4, "effective_density_of_valence_states_at_300_K_per_cm3": 3.2e+20, "valence_top_at": "zone-boundary point k = (0.5, −0.5, 0)", "distance_to_the_next_valence_band_eV": 0.14}, "ground_state": {"method": "r²SCAN+rVV10", "program": "dft", "energy_above_hull_meV_per_atom": 83, "magnetic_order": "none"}, "notes_on_the_results": {"notes": ["Holes, whose edge lies at the zone-boundary point k = (0.5, −0.5, 0): 3.04 mₑ along a, 5.13 at 10° from b and 110 normal to the ab plane, with a harmonic mean of 5.62. Their density-of-states mass, with all bands and valleys, is 5.44 mₑ. At the edge's own wavevector, the next band lies 0.30 eV lower. Among the states within 0.1 eV of the edge, that vertical distance falls to about 0.14 eV.", "The remaining notes are on the crystal's structure and ground state.", "Its volume ends 7% smaller than in the measured structure from which it began. The calculation leaves out thermal and zero-point expansion."], "on_the_method": {"known_error": "We have no test on crystals of molecules or on bands as narrow as its holes', whose masses depend strongly on the functional, and whose real carriers often hop as small polarons."}}, "run_times": {"this_property": ["r²SCAN+rVV10 single point with band energies, 5 runs (64 atoms, 24 k-points): from 10 s (bands at 53 k-points) to 62 s (bands at 320 k-points) on 16 vCPUs, summing to 2.6 min.", "BoltzTraP2, band interpolation and Boltzmann transport (64 atoms, 4 bands, 355 irreducible k-points): 3 s on 4 vCPUs (Intel Xeon).", "Together these used 42 vCPU-minutes."]}}